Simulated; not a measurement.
{"formula": "Li2InVF6", "space_group": "P1", "property": "Bader charges", "method": {"name": "r²SCAN+U (U = 1 eV on V), with Bader's analysis of the density", "program": "our DFT code", "known_error": "In our tests on over 100 crystals, our DFT code's and VASP's mean charges of an element differed by 0.01 e in the median, and by about 0.3 e at most, in perchlorates, where our DFT code's match a calculation with all the electrons."}, "notes": ["Sites are numbered by element in the order of the structure's list, and are given only where an element's atoms differ by 0.05 e or more.", "A Bader charge is not an oxidation state: in a salt it's usually smaller, and in an alloy it also counts how the atoms share the space.", "Our own script averages the atoms' charges, and gives any maximum of the density on a bond between two like atoms of a non-metal or metalloid to those atoms.", "The remaining notes are on the crystal's structure and ground state.", "In our tests on five chlorides and bromides, the gap in r²SCAN with a U was up to 1.5 eV too narrow. We have tested no fluoride, whose gap may be several eV too narrow.", "r²SCAN+U can choose the wrong magnetic order, or give one to a crystal that really has none."], "caution": "The crystal's structure or ground state is in some doubt; see the notes after the results.", "values": {"mean_charges_e": {"Li": 0.92, "In": 0.94, "V": 2.11, "F": -0.82}, "charges_of_unlike_sites_e": {"F1": -0.85, "F2": -0.83, "F3": -0.81, "F4": -0.79, "F5": -0.82, "F6": -0.78}, "mean_basin_volumes_Å3": {"Li": 3.1, "In": 27.2, "V": 7.8, "F": 15.7}}, "structure": {"cell": {"a": 5.314, "b": 5.733, "c": 5.793, "alpha": 63.49, "beta": 63.16, "gamma": 84.27}, "sites": [["Li", "1a", 0, 0, 0], ["Li", "1a", 0.2427, 0.4243, 0.1031], ["In", "1a", 0.2786, 0.7545, 0.4369], ["V", "1a", 0.5954, 0.1241, 0.5992], ["F", "1a", 0.3035, 0.2711, 0.8568], ["F", "1a", 0.3097, 0.8054, 0.8676], ["F", "1a", 0.3927, 0.2195, 0.366], ["F", "1a", 0.7642, -0.0019, 0.853], ["F", "1a", 0.8341, 0.9366, 0.3783], ["F", "1a", 0.8593, 0.4281, 0.3368]], "relaxed_in": "r²SCAN+U (U = 1 eV on V)", "starting_structure": "a calculated one from the Alexandria database"}, "ground_state": {"method": "r²SCAN+U", "program": "our DFT code", "energy_above_hull_meV_per_atom": 72, "magnetic_order": "ferromagnetic", "kind_of_order_is_decided_in_this_method": false}, "notes_on_the_results": {"notes": ["The basins leave out 3% of the cell, where the density is under 0.001 electrons per bohr³.", "The remaining notes are on the crystal's structure and ground state.", "The magnetic order is undecided, since the lowest states are too close to rank with confidence.", "The gap depends on the order: in r²SCAN+U and on the same k-points, another state, with opposed spins and no net moment, has a gap that is 0.08 eV wider."]}, "run_times": {"this_property": ["Our DFT code, r²SCAN+U single point with Bader charges (10 atoms, 294 k-points, spin-polarised): 48 s on 16 vCPUs (Intel Xeon)."]}}